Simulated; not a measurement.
{"formula": "IrAt3", "space_group": "C2/m", "property": "refractive index and optical absorption", "method": {"name": "r²SCAN+rVV10 by independent particles, moved to HSE06's gap, without excitons, local fields, phonons or spin–orbit coupling", "program": "dft", "known_error": "In our test on PbTe, whose gap spin–orbit coupling nearly closes, this method falsely made it a solar cell of 28% efficiency."}, "notes": ["Local fields would lower the index and the absorption most for light polarised perpendicular to its layers. In our tests on four layered semiconductors, that index less the one within the layers was 0.2 to 0.6 too high, so a large birefringence may be half the real one, and a small one many times too small or of the wrong sign. If p, d or f levels of Ir and At form a band edge, spin–orbit coupling mixes them, which can brighten a weak or forbidden transition, though not one that parity forbids.", "The onsets share the error of HSE06's gap. In our tests on nine compounds of Pd, Pt or Ir without moments, none an oxide, fluoride or chloride, HSE06 missed the measured gap by 0.3 eV on average, either way.", "Coordinates of k are in the reciprocal axes of the conventional cell.", "The remaining notes are on the crystal's structure and ground state.", "Nearly all the compounds of At from which the hull is built are copies of like elements' compounds, so a missing competing phase is likelier than usual.", "Spin–orbit coupling, left out unless a result names it, is strong in At. In our r²SCAN tests it raised four astatides' formation energies by 0.2 eV per At atom, lowered KAtF₄'s by as much, and narrowed the astatides' gaps by up to 0.9 eV.", "The ground state's two gaps alone don't show whether spin–orbit coupling has inverted the bands.", "With spin–orbit coupling a gap in r²SCAN+rVV10 is usually too narrow, unless the bands are inverted, so it needn't be nearer the real one than the gap without."], "caution": "Some of these results are doubtful; see the notes after them.", "values": {"refractive_index_at_long_wavelengths": 2.97, "electronic_permittivity": 8.81, "refractive_index_at_589_nm": 3.81, "refractive_index_at_589_nm_by_polarisation": {"at 36° from c": 3.61, "along b": 3.82, "at 18° from a": 3.99}, "birefringence_at_long_wavelengths": 0.187, "birefringence_at_589_nm": 0.376, "abbe_number": null, "onset_of_direct_absorption_at_1_per_μm_eV": 1.96, "onset_above_band_gap_eV": 0.27, "onset_of_direct_absorption_at_10_per_μm_eV": 2.21, "direct_absorption_at_589_nm_per_μm": 5.4, "efficiency_of_an_ideal_solar_cell_0.5_μm_thick_by_direct_absorption_percent": 19.7}, "structure": {"cell": {"a": 7.024, "b": 12.168, "c": 6.975, "beta": 107.86}, "sites": [["Ir", "4g", 0, 0.1666, 0], ["At", "4i", 0.2198, 0, 0.2363], ["At", "8j", 0.2464, 0.3242, 0.2335]], "relaxed_in": "r²SCAN+rVV10", "starting_structure": "a guess, made by putting other elements into another crystal's structure, with its cell estimated from like compounds, by learned potentials and a fit to DFT's volumes"}, "ground_state": {"method": "r²SCAN+rVV10", "program": "dft", "energy_above_hull_meV_per_atom": 0, "magnetic_order": "none"}, "notes_on_the_results": {"notes": ["Spin–orbit coupling takes much of HSE06's gap, so this spectrum, which lacks it, may be far from the real one.", "Every transition is moved up by 0.69 eV, which makes the least direct gap 1.94 eV, as in HSE06. The band gap in HSE06 is 1.69 eV, and without phonons nothing is absorbed between the two.", "The transition across r²SCAN+rVV10's least direct gap, at the zone-boundary point k = (0, 1, 0), is forbidden or nearly so: its Kane energy 2|p|²/m is under 0.01 eV. The first transition at that point whose mean Kane energy is 1 eV or more lies 1.14 eV higher.", "The polarisations' onsets lie close together: their spread, from where one reaches 1 per μm to where all do, is 0.07 eV.", "Up to 9 eV, the mean ε₂, smoothed by 0.1 eV, has peaks of 11 at 3.0 eV and 7.8 at 6.5 eV.", "Light of 589 nm lies above the direct gap, so the index there is the real part of a complex one, which we haven't tested and which can change fast with the wavelength. The mean index rises by 0.2240 from 656 to 486 nm, for an Abbe number of 12.6, which doesn't count, since the crystal absorbs at or near those wavelengths.", "Sunlight (AM1.5G) offers 22.7 mA/cm² above the band gap of 1.69 eV, of which a film 500 nm thick on a mirror, with no reflection at its front, absorbs 15.5 by direct transitions. With only the radiative loss of a perfect absorber with that gap, a film's efficiency would be 19.7%.", "Spin–orbit coupling, which is left out, narrows the least direct gap by 0.99 eV, and may move the onsets by as much. The absorption at 589 nm could then be much stronger. A solar cell's efficiency could be far from this one.", "The remaining notes are on the crystal's structure and ground state.", "At its size, the gap in r²SCAN+rVV10 is typically 20 to 40% too narrow, by our tests, and can be under half the real one."]}, "run_times": {"this_property": ["HSE06 single point with band energies (8 atoms, 4×4×4 k-mesh, bands at 2 k-points): 58 s on 16 vCPUs (Intel Xeon).", "r²SCAN+rVV10 single point with independent-particle optics, 2 runs (8 atoms, 4×4×4 k-mesh): 59 s (1 k-point for the optics, 24 empty bands) and 31 min (59 empty bands, k·p interpolation between the k-points) on 4 vCPUs (Intel Xeon).", "Together these used 2.4 vCPU-hours."]}}